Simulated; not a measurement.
{"material": "amorphous SiO₂/largely crystalline HfO₂ with an oxide layer of 75% La and 25% Lu", "family": "dipole layers between amorphous silica and largely crystalline hafnia", "design": {"dopant": "Lu", "codopant": "La", "share": 75}, "added_cations_1e14_per_cm2": {"La": 5.44, "Lu": 1.81}, "method": "Learned potentials made this structure. NEP89 quenched the two films, and PET-MAD relaxed them, and then, with every mass set to 25 u, melted the middle of the stack at 5000 K, held it at 3200 K for 4.5 ps, cooled it to 1400 K in 9 ps and then to 100 K, and relaxed it. r²SCAN at 500 eV (PAW, Γ point, dipole correction) then relaxed it for up to 12 steps, towards 0.12 eV/Å. Atoms tagged 0 stayed where the potentials put them, and those tagged 2 moved as one body. The undoped stacks' and crystalline oxides' values were calculated beforehand in the DFT code, with the same PAW files. A threshold shift is the vacuum step of a blank, which is the same stack with a layer of HfO₂, less this stack's.", "check_against_measurements": "This method missed its check: for six elements, differences between mean shifts were 0.32 V off, where 0.25 was allowed and predicting no change gives 0.44. That supports a large change's direction, and not its size. The other quantities are unchecked. No measured shift was compared for Lu.", "limits": "There is no silicon channel, gate metal or fixed charge, and the layer was put at the interface by hand. The potentials have no explicit long-range electrostatics. PET-MAD's energies favour large dipoles more than r²SCAN's do, so it probably exaggerates differences between layers. The slab's free faces can set its gap. The melt's height is fixed by an assumed volume for each oxide, which the added thickness mostly repeats.", "note": "This is one small glass. Its step scatters from glass to glass by 0.6 to 1.2 V, depending on the layer, so only the mean of many is a prediction. A state's shares are as the DFT code divides it among the atoms, and another division would give other shares.", "zero_of_the_shifts": "The blank only adds HfO₂ to HfO₂, which should shift nothing, yet its vacuum step lies 0.26 ± 0.05 V from that of the stack with no layer, for an unknown cause. So the zero of these shifts is unsure by about that much, and those from the blank were mostly more negative than the measured ones.", "threshold_shift_of_all_cells_V": {"mean": -0.518, "standard_error": 0.065, "cells": 128, "mean_from_the_stack_with_no_layer": -0.254}, "r2SCAN": {"vacuum_step_hafnia_less_silica_eV": -0.594, "slab_gap_eV": 3.844, "highest_filled_state_shares": {"O": 0.96, "Si": 0.0, "Hf": 0.04, "La": 0.0, "Lu": 0.0}, "lowest_empty_state_shares": {"O": 0.47, "Si": 0.03, "Hf": 0.09, "La": 0.37, "Lu": 0.05}, "threshold_shift_V": -1.236, "largest_force_left_eV_per_angstrom": 0.397, "dopants": {"La": {"effective_coordination_number": 4.99, "oxygen_bond_angstrom": 2.414, "share_of_its_oxygens_on_Si": 0.54, "share_of_its_oxygens_on_Hf": 0.46}, "Lu": {"effective_coordination_number": 4.34, "oxygen_bond_angstrom": 2.102, "share_of_its_oxygens_on_Si": 0.33, "share_of_its_oxygens_on_Hf": 0.56}}, "Si_O_Si_bridges": 40, "oxygens_on_one_Si": 16, "O_O_bonds": 0}, "structure_from_the_learned_potentials": {"cell_angstrom": [10.5, 10.5, 30.0], "elements": "O O Si O O Si O O O O Si Si O Si O O Si Si Si O Si O O O Si Si O O O O Si Si O O O O Si O O O O O Si O Si Si O Si O O O O Si O O O O O O O O Si O Si Si Si O O Si O O O O O Hf O O O O O O Hf Hf Hf Hf O Hf Hf O O O O O O O Hf O Hf O O O O O O Hf O Hf Hf O O Hf O Hf O O O O O Hf Hf Hf O O Hf O O O Hf O O O Hf Hf O O Hf O O O O Hf Hf O O La La Lu O O La Lu O O O La O O O O O O O La La", "tags": "10011100110111100111001010010100011010000001010000110001011001111111010121122121211112211111222221211221122211222122111111112222111221221211222211111111111111111111", "positions_angstrom": [[10.039, 5.319, 11.221], [4.109, 6.675, 7.628], [1.584, 4.051, 8.151], [8.688, 9.104, 12.486], [7.284, 5.652, 11.112], [1.063, 4.619, 11.221], [2.352, 7.379, 5.874], [8.678, 5.124, 7.768], [6.446, 1.768, 11.379], [8.623, 3.617, 9.817], [1.629, 8.667, 6.595], [8.582, 4.608, 11.104], [8.76, 6.725, 15.516], [1.488, 9.039, 9.746], [4.531, 7.846, 15.542], [1.655, 8.47, 8.221], [7.398, 9.168, 8.684], [3.048, 6.958, 11.595], [9.16, 9.888, 11.171], [4.27, 2.243, 12.985], [3.836, 0.393, 6.452], [2.869, 3.189, 7.683], [3.165, 3.107, 18.566], [0.127, 3.354, 7.986], [2.176, 3.524, 17.346], [7.943, 5.652, 6.404], [7.91, 9.407, 5.584], [10.495, 9.384, 10.38], [6.96, 10.434, 7.764], [2.092, 5.687, 12.007], [5.672, 6.67, 8.047], [6.789, 10.482, 6.143], [5.194, 10.15, 5.902], [2.266, 10.436, 9.897], [2.191, 7.828, 10.558], [5.534, 3.272, 6.809], [7.864, 5.439, 15.84], [0.074, 8.82, 6.107], [6.182, 8.06, 8.743], [6.534, 6.389, 6.716], [7.602, 4.289, 5.531], [2.514, 9.981, 6.201], [3.943, 3.288, 6.453], [4.783, 9.832, 10.4], [9.007, 8.393, 6.31], [5.252, 6.542, 14.758], [3.984, 0.674, 8.058], [2.973, 6.073, 6.622], [8.116, 2.613, 7.434], [3.692, 1.853, 5.699], [1.055, 3.275, 12.038], [1.672, 4.454, 9.731], [9.042, 3.619, 8.282], [3.614, 4.779, 5.799], [7.008, 1.477, 5.498], [4.577, 6.524, 11.016], [8.846, 6.849, 5.757], [2.273, 10.498, 14.784], [8.287, 3.518, 12.244], [8.65, 8.45, 7.908], [5.913, 5.393, 9.015], [3.832, 0.378, 9.66], [9.028, 0.992, 11.543], [7.851, 1.957, 12.192], [4.928, 2.388, 11.516], [5.713, 5.357, 10.631], [8.109, 4.169, 14.831], [5.18, 4.006, 11.282], [7.038, 2.917, 6.268], [7.874, 9.593, 10.147], [1.665, 5.462, 7.373], [6.062, 6.982, 13.478], [0.53, 6.006, 24.495], [8.805, 8.468, 18.681], [10.383, 4.346, 19.582], [8.17, 7.747, 22.486], [5.45, 0.752, 22.682], [6.836, 9.721, 16.514], [8.215, 2.495, 24.441], [4.372, 5.981, 20.858], [0.525, 2.506, 24.5], [4.222, 0.684, 19.581], [9.915, 7.729, 20.125], [3.68, 4.151, 20.227], [2.068, 6.747, 18.398], [0.523, 9.508, 24.502], [6.922, 4.246, 24.068], [5.269, 7.742, 20.237], [4.468, 9.588, 20.762], [5.8, 9.875, 13.568], [0.539, 4.219, 14.991], [5.732, 4.074, 19.535], [8.17, 4.244, 22.483], [8.214, 9.492, 24.447], [5.449, 4.251, 22.678], [1.672, 7.757, 24.072], [0.2, 0.754, 22.684], [8.047, 10.359, 18.091], [2.92, 7.763, 22.486], [4.2, 2.327, 20.846], [2.433, 5.109, 17.009], [8.17, 0.743, 22.488], [5.449, 7.755, 22.68], [3.988, 10.352, 17.651], [9.596, 3.178, 15.982], [0.198, 7.756, 22.686], [4.334, 2.502, 22.967], [6.921, 7.747, 24.071], [4.148, 5.369, 14.495], [1.226, 8.179, 19.485], [1.67, 0.756, 24.076], [8.219, 5.991, 24.441], [9.586, 2.501, 22.97], [7.513, 1.67, 13.739], [5.773, 2.5, 24.495], [2.966, 9.508, 24.446], [10.271, 1.541, 15.135], [2.192, 0.604, 19.422], [5.165, 8.868, 17.296], [0.467, 0.712, 20.366], [6.877, 2.943, 18.073], [0.026, 2.626, 20.731], [4.078, 7.461, 18.536], [7.208, 4.837, 20.671], [2.921, 4.254, 22.482], [2.971, 6.006, 24.436], [2.968, 2.51, 24.444], [9.588, 6.0, 22.969], [1.878, 5.092, 19.759], [9.572, 9.711, 16.484], [0.51, 3.396, 17.753], [9.584, 9.503, 22.973], [6.919, 0.746, 24.073], [6.274, 8.945, 18.912], [5.777, 6.0, 24.492], [4.338, 6.003, 22.964], [6.389, 1.138, 18.892], [0.2, 4.251, 22.684], [9.497, 5.81, 20.848], [10.434, 6.204, 18.486], [1.675, 4.254, 24.07], [4.333, 9.504, 22.971], [5.772, 9.5, 24.499], [2.92, 0.76, 22.489], [6.204, 8.588, 11.812], [8.186, 10.191, 14.637], [3.884, 9.403, 14.124], [9.868, 9.573, 20.934], [8.236, 4.614, 17.2], [1.913, 5.979, 14.836], [9.827, 7.678, 16.976], [6.276, 5.842, 15.849], [6.953, 6.684, 20.234], [3.982, 1.856, 10.344], [1.725, 2.166, 13.877], [3.241, 7.812, 12.943], [2.367, 2.437, 16.176], [5.61, 3.02, 16.622], [8.371, 3.748, 19.536], [1.466, 7.618, 16.612], [9.905, 0.583, 18.742], [8.244, 1.8, 17.029], [5.782, 3.354, 14.537], [1.3, 0.248, 16.892]]}, "structure_after_r2SCAN": {"cell_angstrom": [10.5, 10.5, 30.0], "elements": "O O Si O O Si O O O O Si Si O Si O O Si Si Si O Si O O O Si Si O O O O Si Si O O O O Si O O O O O Si O Si Si O Si O O O O Si O O O O O O O O Si O Si Si Si O O Si O O O O O Hf O O O O O O Hf Hf Hf Hf O Hf Hf O O O O O O O Hf O Hf O O O O O O Hf O Hf Hf O O Hf O Hf O O O O O Hf Hf Hf O O Hf O O O Hf O O O Hf Hf O O Hf O O O O Hf Hf O O La La Lu O O La Lu O O O La O O O O O O O La La", "tags": "10011100110111100111001010010100011010000001010000110001011001111111010121122121211112211111222221211221122211222122111111112222111221221211222211111111111111111111", "positions_angstrom": [[10.162, 5.094, 11.34], [4.109, 6.675, 7.628], [1.584, 4.051, 8.151], [8.871, 9.133, 12.504], [7.415, 5.578, 11.104], [1.202, 4.425, 11.29], [2.352, 7.379, 5.874], [8.678, 5.124, 7.768], [6.584, 1.597, 11.409], [8.669, 3.56, 9.826], [1.629, 8.667, 6.595], [8.668, 4.492, 11.155], [9.509, 6.314, 15.576], [1.616, 8.944, 9.779], [5.142, 7.426, 15.771], [1.655, 8.47, 8.221], [7.398, 9.168, 8.684], [3.168, 6.824, 11.64], [9.289, 9.825, 11.122], [4.543, 2.283, 13.047], [3.836, 0.393, 6.452], [2.869, 3.189, 7.683], [3.924, 2.788, 18.673], [0.127, 3.354, 7.986], [2.914, 3.177, 17.453], [7.943, 5.652, 6.404], [7.91, 9.407, 5.584], [10.622, 9.264, 10.391], [6.96, 10.434, 7.764], [2.248, 5.524, 12.014], [5.672, 6.67, 8.047], [6.789, 10.482, 6.143], [5.194, 10.15, 5.902], [2.405, 10.329, 9.966], [2.344, 7.728, 10.587], [5.534, 3.272, 6.809], [8.553, 5.054, 15.825], [0.074, 8.82, 6.107], [6.182, 8.06, 8.743], [6.534, 6.389, 6.716], [7.602, 4.289, 5.531], [2.514, 9.981, 6.201], [3.943, 3.288, 6.453], [4.966, 9.787, 10.28], [9.007, 8.393, 6.31], [5.853, 6.274, 14.782], [3.984, 0.674, 8.058], [2.973, 6.073, 6.622], [8.116, 2.613, 7.434], [3.692, 1.853, 5.699], [1.312, 3.089, 12.119], [1.704, 4.359, 9.747], [9.042, 3.619, 8.282], [3.614, 4.779, 5.799], [7.008, 1.477, 5.498], [4.714, 6.45, 11.095], [8.846, 6.849, 5.757], [2.588, 10.209, 14.917], [8.287, 3.393, 12.276], [8.65, 8.45, 7.908], [5.913, 5.393, 9.015], [3.941, 0.328, 9.662], [9.2, 0.95, 11.373], [8.023, 1.788, 12.157], [5.113, 2.329, 11.537], [5.842, 5.31, 10.634], [8.823, 3.744, 14.889], [5.372, 3.902, 11.184], [7.038, 2.917, 6.268], [7.974, 9.521, 10.14], [1.665, 5.462, 7.373], [6.416, 7.028, 13.514], [1.466, 5.672, 24.623], [9.569, 8.134, 18.77], [11.194, 4.03, 19.718], [9.107, 7.413, 22.614], [6.386, 0.418, 22.809], [7.523, 9.424, 16.555], [9.151, 2.162, 24.568], [5.276, 5.625, 20.99], [1.461, 2.172, 24.628], [4.994, 0.354, 19.72], [10.65, 7.389, 20.224], [4.5, 3.822, 20.341], [2.833, 6.414, 18.475], [1.459, 9.175, 24.629], [7.859, 3.913, 24.196], [6.099, 7.401, 20.332], [5.342, 9.256, 20.878], [5.619, 9.857, 13.576], [1.216, 3.823, 15.107], [6.544, 3.75, 19.672], [9.107, 3.911, 22.61], [9.151, 9.158, 24.574], [6.386, 3.918, 22.806], [2.609, 7.423, 24.2], [1.136, 0.42, 22.812], [8.767, 9.989, 18.166], [3.856, 7.429, 22.613], [5.04, 1.999, 20.956], [3.143, 4.76, 17.088], [9.106, 0.41, 22.616], [6.386, 7.421, 22.808], [4.682, 9.983, 17.766], [10.252, 2.862, 16.125], [1.134, 7.423, 22.813], [5.271, 2.169, 23.095], [7.857, 7.414, 24.199], [4.77, 5.096, 14.485], [1.962, 7.822, 19.541], [2.607, 0.423, 24.203], [9.156, 5.657, 24.569], [10.522, 2.167, 23.097], [7.837, 1.349, 13.691], [6.71, 2.166, 24.623], [3.902, 9.174, 24.573], [10.718, 1.254, 15.113], [2.934, 0.296, 19.591], [5.888, 8.538, 17.393], [1.201, 0.391, 20.487], [7.594, 2.626, 18.207], [0.758, 2.298, 20.883], [4.842, 7.114, 18.683], [8.026, 4.511, 20.822], [3.857, 3.921, 22.61], [3.907, 5.673, 24.564], [3.904, 2.176, 24.572], [10.524, 5.667, 23.097], [2.698, 4.794, 19.866], [10.24, 9.382, 16.592], [1.258, 3.029, 17.893], [10.52, 9.17, 23.1], [7.856, 0.413, 24.2], [7.064, 8.586, 18.963], [6.713, 5.667, 24.62], [5.274, 5.67, 23.091], [7.062, 0.805, 18.998], [1.136, 3.918, 22.812], [10.379, 5.474, 20.99], [11.174, 5.836, 18.562], [2.612, 3.92, 24.198], [5.27, 9.17, 23.098], [6.709, 9.166, 24.626], [3.857, 0.427, 22.616], [6.294, 8.688, 11.882], [8.924, 10.089, 14.75], [4.103, 8.921, 14.469], [10.701, 9.212, 21.057], [8.842, 4.292, 17.244], [2.527, 5.617, 14.907], [10.549, 7.309, 17.05], [6.985, 5.478, 15.673], [7.827, 6.36, 20.358], [4.097, 1.759, 10.435], [2.206, 1.876, 13.884], [3.363, 7.567, 13.057], [3.05, 2.101, 16.257], [6.323, 2.73, 16.776], [9.167, 3.482, 19.618], [2.189, 7.297, 16.672], [10.628, 0.238, 18.869], [8.968, 1.453, 17.178], [6.248, 3.019, 14.667], [1.964, -0.021, 17.093]]}, "run_times": ["melt and quench of 2 cells with the learned potential PET-MAD, 64 runs (164 atoms): 2,238 to 6,788 s each on 4 vCPUs (AMD EPYC, Intel Xeon).", "r²SCAN relaxation, 128 runs (164 atoms): 142 to 1,430 s each on 16 vCPUs (AMD EPYC, Intel Xeon).", "HSE06 single point, 4 runs (164 atoms): 454 to 847 s each on 16 vCPUs (AMD EPYC, Intel Xeon)."]}